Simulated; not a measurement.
{"fragment": "Al(CH3)2", "formula": "AlC2H6", "covered_by": "iPr-amd*, 2 in the cell, or 1.1 a nm²", "abbreviations": {"iPr-amd": "N,N'-diisopropylacetamidinate, C8H17N2"}, "face": "θ-CuAl₂(001)", "about": "Part of a network of reactions for the thermal atomic layer deposition of CuAl2 on itself. The slab was cut from the crystal at rev-vdW-DF2's lattice (a = 6.044, c = 4.870 Å), and is 7.1 Å thick, with its lowest 55% of atoms held and Al outermost. In rev-vdW-DF2 it had the lowest surface energy of 29 endings of 9 low-index faces that aren't polar, each in its smallest cell, at chemical potentials midway between those of the film's equilibria with its two neighbouring solids. In rev-vdW-DF2's tests of this slab with Cl, CO and an adatom, a finer k-mesh than the energies' moved an energy of adsorption by up to 0.07 eV (5.8%), a wider cell (where the site was the same) by 0.02 eV (1.8%), and more held layers by 0.10 eV (8.0%), where the percentages are of those energies' mean size. The film is taken to be this form of the crystal, though it may grow in another, or be amorphous.", "method": "Plane-wave PAW DFT in our DFT code. rev-vdW-DF2 made the structures and vibrations, from starts that learned potentials proposed, and r²SCAN+rVV10, optB88-vdW and RPBE are single points on those structures. optB88-vdW is close kin to rev-vdW-DF2, so their agreement shows little. RPBE has no dispersion, so it binds large fragments too weakly, to the slab and to each other. A star marks what is adsorbed. Energies are electronic, with no zero-point energy unless they say so. PET-MAD ran with D3 dispersion. The slab is Al80Cu30, with its lowest 60 atoms held, in a cell of 1.83 nm² by 25 Å, with a dipole correction. Its k-mesh is 2×2 shifted for structures and 3×3 for energies, which are extrapolated from a Gaussian smearing of 0.2 eV. Each energy had a search for lower electronic states. rev-vdW-DF2's also tested for a magnet, and the other methods have spin only where it found one. In a bond or a structure the slab's atoms are marked (s) and the layer's (l), and z is from the slab's highest atom under the layer alone. Atoms count as bonded within 1.22 times the sum of their covalent radii plus 0.1 Å, and hollows of different stacking aren't told apart. Wavenumbers are with the slab held still, so by the reduced mass the stretch of a bond to one of its atoms is too low, by up to about half where that atom is much the lighter. The layer is held still too, so the stretch of a heavy atom's bond to one of its light atoms can be several times too low. The layer's copies are spectators, and whatever the equation names is added to them. Every structure has that same count, which stay whole on the slab but are arranged anew, and its energy is taken against the layer alone, as its own search arranged it, which needn't be the lowest way. What is added can squeeze the spectators into the rest of a small cell, which can cost more than on a wide face at this coverage. Only a metal atom that is added, bare or in a complex, may bond to spectators, and not if one of its ligands is their like. Any other bond to one counts as another species, and so as another step. Whether such a layer would form, or last at a process's temperature, isn't tested here.", "the_layer_alone_in_rev-vdW-DF2": {"copies_by_their_bonds": {"N to 1 Al (×2)": 2}}, "known_errors": ["Against 9 binding energies of H, O and small molecules on Ru, Rh and Ir, derived from measurements, the mean absolute error was 0.33 eV (29% of the mean size) in rev-vdW-DF2, 0.49 (43%) in r²SCAN+rVV10, 0.33 (29%) in optB88-vdW and 0.29 (25%) in RPBE. In rev-vdW-DF2, all of them were too strong. RPBE's error is mostly that of NH₃ and two alkanes, which it binds too weakly or not at all. In rev-vdW-DF2, 7 differences between them of over 0.2 eV (0.61 on average) were 25% off, and 100% had the right sign. So rev-vdW-DF2 missed our pass mark (0.2 eV and 25%, with differences under 50% off and 85% right in sign). Trends between faces are barely tested. No measured case had a halogen, a precursor or a large ligand, or was on Mo or a compound.", "In all 26 whole reactions that were checked against tabulated enthalpies (of metal halides, carbonyls and RuO₄), all four methods put the way from the gaseous precursor to the film too far uphill, by a mean 1.6 to 1.9 eV a molecule (47% to 57% of the mean size). Their spread doesn't show this error, and how it's shared among the steps is unknown.", "That check is of clean faces. Among spectators only two values were checked, water's binding among O on Ru and CO's barrier to burning among O on Rh (with 0.44 of a layer, against the measured 0.5), and the mean absolute error was 0.18 eV (20% of the mean size) in rev-vdW-DF2, 0.33 (37%) in r²SCAN+rVV10, 0.18 (21%) in optB88-vdW and 0.27 (30%) in RPBE. These are too few for a pass.", "A lower arrangement may exist. A fragment that is no step's reactant has seldom had such a start.", "Of 161 random states and tops on covered faces, a search twice as long from another seed found one lower by over 0.1 eV for 29 (18%), by 1.12 eV at most, and only a higher one for 25. It found one for 1 of the 2 that had none.", "In 14 random cases with no spin in the narrower cells, VASP's r²SCAN+rVV10 gave the saddles' heights over their two ends within 0.008 eV of this program's on average (1.0% of their mean size), and 0.04 eV at worst."], "search": "The learned potential PET-MAD relaxed 122 starts, and then 64 changes to the lowest. Some were set aside, as it broke up (4 starts). Another learned potential relaxed the lowest again. DFT relaxed 4 of the proposed structures.", "reaction": "Al(solid) + 2 CH4(g) → Al(CH3)2* + H2(g)", "its_energy_eV": {"covered": {"rev-vdW-DF2": 0.77, "r²SCAN+rVV10": 0.82, "optB88-vdW": 0.59, "RPBE": 1.59, "range": "1.00 eV, 106% of their mean size (0.23 eV without RPBE)", "signs": "agree"}, "clean": {"rev-vdW-DF2": 0.77, "r²SCAN+rVV10": 0.75, "optB88-vdW": 0.66, "RPBE": 1.39}}, "rise_from_the_clean_face_eV": {"rev-vdW-DF2": -0.01, "r²SCAN+rVV10": 0.07, "optB88-vdW": -0.07, "RPBE": 0.21, "range": "0.28 eV, of values near zero (0.14 eV without RPBE)", "signs": "differ"}, "in_rev-vdW-DF2": {"bonded": "Al to 4 Al and 1 Cu", "bonded_on_the_clean_face": "Al to 4 Al and 1 Cu; C to 1 Al", "bonds_to_the_slab_Å": {"Al1–Cu(s)": [2.54], "Al1–Al(s)": [2.79, 2.94, 2.95, 2.98]}, "own_bonds_Å": {"Al1–C2": 2.01, "C2–H3": 1.11, "C2–H4": 1.1, "C2–H5": 1.1, "Al1–C6": 2.02, "C6–H7": 1.1, "C6–H8": 1.1, "C6–H9": 1.1}, "bader_charge_e": 0.23, "bader_charges_e": {"Al1": 1.75, "C2": -0.7, "H3": -0.02, "H4": -0.03, "H5": -0.02, "C6": -0.7, "H7": -0.03, "H8": -0.01, "H9": -0.02}, "work_function_eV": {"the_layer_alone": 2.96, "with_it": 3.06}, "wavenumbers_cm-1": "52 81 95 134 136 147 161 172 228 523 551 595 596 628 686 1150 1158 1380 1382 1390 1394 2891 2902 2963 2969 2978 2997", "to_the_nearest_spectators_Å": ["H9–H(l) 2.26", "H5–H(l) 3.32"], "structure_Å": "Al1 0.00 0.00 1.27; C2 -1.59 0.14 2.49; H3 -1.26 0.80 3.32; H4 -2.52 0.57 2.09; H5 -1.84 -0.84 2.93; C6 1.64 -0.18 2.44; H7 2.46 -0.83 2.09; H8 1.28 -0.60 3.39; H9 2.07 0.81 2.65; Cu(s) -0.01 -0.09 -1.27; Al(s) 2.39 0.10 -0.46; Al(s) 0.15 -2.43 -0.38; Al(s) -0.06 2.30 -0.31; Al(s) -2.41 -0.38 -0.45; H(l) 2.12 2.93 3.43; H(l) -4.27 -3.07 2.52"}, "notes": ["Some of the clean face's values are from a cell of another width."], "run_times": ["a search for a fragment's layers with the learned potential PET-MAD (245 atoms): 4,345 s on 16 vCPUs (AMD EPYC).", "anneals by molecular dynamics, and relaxations with a learned potential, and not DFT (164 atoms): 120 s on one shared H100.", "relaxations with a learned potential, and not DFT, 2 runs (164 to 173 atoms): 2 s each on one shared H100.", "rev-vdW-DF2 relaxation of a slab in our DFT code, 8 runs (164 to 173 atoms): 204 to 1,387 s each on 16 vCPUs (AMD EPYC, Intel Xeon).", "rev-vdW-DF2 single point on a slab in our DFT code, with a search for lower electronic states, 5 runs (164 to 173 atoms): 42 to 455 s each on 16 vCPUs (AMD EPYC, Intel Xeon).", "a search for a fragment's poses with the learned potential PET-MAD (119 atoms): 547 s on 16 vCPUs (Intel Xeon).", "a search for a fragment's poses among spectators with the learned potential PET-MAD (173 atoms): 1,995 s on 16 vCPUs (Intel Xeon).", "r²SCAN+rVV10 single point on a slab in our DFT code, with a search for lower electronic states, 2 runs (164 to 173 atoms): 267 to 453 s each on 16 vCPUs (AMD EPYC, Intel Xeon).", "optB88-vdW single point on a slab in our DFT code, with a search for lower electronic states, 2 runs (164 to 173 atoms): 101 to 209 s each on 16 vCPUs (Intel Xeon).", "RPBE single point on a slab in our DFT code, with a search for lower electronic states, 2 runs (164 to 173 atoms): 65 to 249 s each on 16 vCPUs (AMD EPYC, Intel Xeon).", "rev-vdW-DF2 force constants of an adsorbate by finite differences in our DFT code, 2 runs (173 atoms): 877 to 1,701 s each on 16 vCPUs (AMD EPYC, Intel Xeon)."]}